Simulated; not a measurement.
{"reaction": "Al2Me6 → 2 AlMe3", "what": "Splitting the dimer of trimethylaluminium (TMA), in the gas", "ligands": {"Me": "methyl"}, "about": "Each species is calculated as one uncharged molecule in vacuum, in its lowest form found, whatever its form in a real solid, liquid or vapour. Molecules are chosen to fill series, and some have never been made.", "series": ["Splitting the dimer of MMe3, in the gas", "Splitting the dimer of AlMe2Z, in the gas", "Splitting the dimer of AlZ3, in the gas"], "method": {"program": "The DFT code, in Gaussian basis sets, with all electrons and scalar relativity (X2C).", "structures": "Shapes, conformers and spins were searched with the learned potential OrbMol-v2. The lowest few of each spin were then relaxed in PBE0-D3(BJ), which also gave the harmonic vibrations. That used x2c-TZVPPall on C and H, and the energies' basis on other atoms.", "energies": "Single points on those structures, each with a search for lower electronic states, in x2c-TZVPPall (quadruple zeta from K on) with added diffuse functions, and with no counterpoise correction. Open shells are unrestricted, and so is a singlet where that lowers it. Each species has the spin that is lowest in ωB97M-V, which is the main method. ωB97M(2) is a double hybrid.", "CCSD(T)": "On restricted Hartree–Fock orbitals, in x2c-TZVPPall, plus MP2's change on going to x2c-QZVPPall with added diffuse functions. Hf to Hg instead have cc-pwCVTZ-PP and cc-pwCVQZ-PP, with core potentials. The valence is correlated, with any shells just under it, and the rest is frozen. It isn't extrapolated to a complete basis.", "thermal_terms": "An ideal gas at 1 bar, of rigid rotors with PBE0-D3(BJ)'s unscaled harmonic vibrations. The entropy of modes under about 100 cm⁻¹ is damped by Grimme's formula. Only one conformer counts, so entropies and free energies of floppy molecules are rough. All the methods share these terms, and the spin–orbit shift.", "charges_and_bond_orders": "Intrinsic charges and spin populations come from the DFT code's own form of intrinsic atomic orbitals, and bond orders are Wiberg–Mayer indices in similar orbitals.", "spin_orbit_coupling": "Only degenerate radicals' first-order lowering is counted, from their PBE0 orbitals, or for a free atom from the DFT code's built-in PBE atom."}, "check_against_measurements": "On 20 measured enthalpies of splitting dimers (halides of Li, Na, K, Al, Ga, In, Sn and Fe, and Al2Me6), ωB97M-V is off by a mean of 5 kJ/mol (3.1%), and passes the marks that were set beforehand. Its changes between like molecules are 14% off, and 28 of the 28 clear ones have the right sign. The other methods' mean errors are PBE0-D3(BJ) 3.7%, r²SCAN-D4 3.7%, ωB97M(2) 2.9%, CCSD(T) 1.5% on 12. CCSD(T)'s leaves out 2 cases with a free Cu atom or opposed spins, withheld by a rule made after this check showed that such values can be far off.", "check_of_the_search": "Of 139 random reactions that were searched again, with 2.5 times the effort and other random starts, 0 of 263 species and 2 of 32 saddles came out over 4 kJ/mol lower. The largest fall in a barrier was 41 kJ/mol (13%). The reaction enthalpies moved by a mean of 0.1 kJ/mol (0.04%). That leaves out 1 whose repeat hadn't ended.", "products_less_reactants": {"enthalpy_at_298_K_kJ_per_mol": {"ωB97M-V": 87.7, "PBE0-D3(BJ)": 97.3, "r²SCAN-D4": 98.6, "ωB97M(2)": 82.4, "CCSD(T)": 85.6}, "its_parts_kJ_per_mol": {"ωB97M-V electronic energy": 95.7, "spin–orbit shift": 0.0, "PBE0-D3(BJ) zero-point energy": -12.3, "heating to 298 K": 4.4}, "ωB97M-V_Gibbs_energy_at_1_bar_kJ_per_mol": {"298 K": 28, "500 K": -10, "700 K": -45}, "D3(BJ)_dispersion's_part_of_PBE0's_value_kJ_per_mol": 24.7}, "species": [{"species": "Al2Me6", "name": "trimethylaluminium dimer", "formula": "C6H18Al2", "spin": "singlet", "starts_relaxed": {"by the learned potential": 40, "by DFT, until clearly higher": 2}, "in_PBE0-D3(BJ)": {"bonds_to_the_centre": [{"ligand": "Me", "count": 4, "distances_Å": {"Al–C": 1.956}, "bond_order": 0.83, "relaxed_force_constant_N_per_m": 229, "ligand's_intrinsic_charge_e": -0.38}, {"ligand": "Me", "count": 2, "binds": "bridging", "distances_Å": {"Al–C": [2.133, 2.134]}, "sum_of_those_bonds'_orders": 0.86, "ligand's_intrinsic_charge_e": -0.31}], "angles_degrees": {"C–Al–C": [104, 105, 109, 123]}, "distance_between_the_centres_Å": 2.583, "bond_order_between_the_centres": 0.19, "centre's_charge_e": {"intrinsic": 1.09, "Bader": 2.34}, "dipole_moment_D": 0.18, "highest_filled_level_eV": -7.48, "orbital_gap_eV": 7.07, "zero_point_energy_kJ_per_mol": 566.7, "entropy_at_298_K_J_per_mol_K": 510, "strongest_harmonic_infrared_bands_[cm⁻¹,km/mol]": [[569, 93], [624, 166], [717, 340], [786, 206], [1224, 133]], "atoms_Å": "Al 0.000 0.000 0.000; C 1.422 -0.310 1.306; H 1.028 -0.491 2.310; H 2.034 -1.176 1.036; H 2.100 0.547 1.373; C -1.154 1.592 0.828; H -0.915 1.680 1.888; H -0.418 2.190 0.274; H -2.072 2.169 0.649; C 0.339 0.366 -1.894; H 0.946 1.267 -2.026; H -0.582 0.511 -2.465; H 0.888 -0.453 -2.370; Al -2.517 -0.030 0.579; C -3.658 0.319 -0.975; H -3.083 0.481 -1.890; H -4.282 1.205 -0.825; H -4.340 -0.516 -1.166; C -1.266 -1.709 0.170; H -0.565 -2.095 -0.583; H -2.217 -2.113 -0.203; H -1.044 -2.213 1.111; C -3.220 -0.364 2.373; H -3.879 -1.237 2.390; H -2.425 -0.542 3.102; H -3.810 0.484 2.735"}}, {"species": "AlMe3", "name": "trimethylaluminium (TMA)", "formula": "C3H9Al", "spin": "singlet", "starts_relaxed": {"by the learned potential": 16, "by DFT, until clearly higher": 1}, "in_PBE0-D3(BJ)": {"bonds_to_the_centre": [{"ligand": "Me", "count": 3, "distances_Å": {"Al–C": 1.957}, "bond_order": 0.82, "relaxed_force_constant_N_per_m": 226, "ligand's_intrinsic_charge_e": -0.39}], "angles_degrees": {"C–Al–C": [119, 120, 121]}, "centre's_charge_e": {"intrinsic": 1.19, "Bader": 2.3}, "dipole_moment_D": 0.01, "highest_filled_level_eV": -7.54, "orbital_gap_eV": 7.11, "zero_point_energy_kJ_per_mol": 277.2, "entropy_at_298_K_J_per_mol_K": 356, "strongest_harmonic_infrared_bands_[cm⁻¹,km/mol]": [[710, 88], [755, 318], [1215, 91], [3097, 34], [3124, 45]], "atoms_Å": "Al 0.000 0.000 0.000; C -1.890 -0.506 -0.038; H -2.042 -1.444 0.507; H -2.235 -0.693 -1.060; H -2.550 0.240 0.410; C 0.627 1.535 1.042; H -0.177 2.063 1.559; H 1.144 2.259 0.404; H 1.358 1.224 1.796; C 1.309 -1.064 -0.994; H 1.976 -1.596 -0.306; H 0.851 -1.812 -1.645; H 1.955 -0.432 -1.612"}}], "notes_on_the_results": {"remarks": ["The dimer is bridged by 2 Me."]}, "run_times": ["search over shapes, conformers and spins, with the learned potential OrbMol-v2, 2 runs (13 to 26 atoms): 26 to 218 s each on 4 vCPUs (AMD EPYC).", "PBE0-D3(BJ) relaxations and vibrations, in the DFT code (26 atoms): 357 s on 8 vCPUs (AMD EPYC).", "single points in four functionals, with PBE0's charges and bond orders, in the DFT code (26 atoms): 124 s on 8 vCPUs (AMD EPYC).", "PBE0-D3(BJ) relaxations and vibrations, in the DFT code (13 atoms): 23 s on 4 vCPUs (AMD EPYC).", "single points in four functionals, with PBE0's charges and bond orders, in the DFT code (13 atoms): 45 s on 4 vCPUs (AMD EPYC).", "CCSD(T) in a triple-zeta basis, and MP2 in a quadruple-zeta one, in the DFT code (26 atoms): 370 s on 32 vCPUs (AMD EPYC).", "CCSD(T) in a triple-zeta basis, and MP2 in a quadruple-zeta one, in the DFT code (13 atoms): 12 s on 16 vCPUs (AMD EPYC)."]}